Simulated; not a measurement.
{"formula": "NpSi", "space_group": "Pnma", "property": "Bader charges", "method": {"name": "r²SCAN, with Bader's analysis of the density", "program": "our DFT code", "known_error": "In our tests on over 100 crystals, our DFT code's and VASP's mean charges of an element differed by 0.01 e in the median, and by about 0.3 e at most, in perchlorates, where our DFT code's match a calculation with all the electrons."}, "notes": ["A Bader charge is not an oxidation state: in a salt it's usually smaller, and in an alloy it also counts how the atoms share the space.", "Our own script averages the atoms' charges, and gives any maximum of the density on a bond between two like atoms of a non-metal or metalloid to those atoms.", "Electrons between the atoms, as in an electride, count as an atom's unless the density has a maximum there.", "The values leave out spin–orbit coupling.", "The remaining notes are on the crystal's structure and ground state.", "A partly filled 5f shell has several states in r²SCAN, and a calculation can end in one that is up to 0.1 eV per atom above the lowest, with another gap and another ranking of the magnetic orders. In our tests, r²SCAN's volumes for metals with moments on uranium, plutonium or americium ran from 6% too small to 15% too large.", "The ground state's moments on neptunium are the spins alone, without the orbital moments that spin–orbit coupling brings. The real moments on neptunium, and their order, may be quite different, and in many such metals they vanish.", "DFT can miss strong correlation in the 5f bands of neptunium, so the real states at the Fermi level may be quite different.", "r²SCAN can give a metal moments that are too large, or that the real one lacks, and can choose the wrong order."], "caution": "The crystal's structure or ground state is in some doubt; see the notes after the results.", "structure": {"cell": {"a": 8.048, "b": 3.882, "c": 5.787}, "sites": [["Np", "4c", 0.1772, 0.25, 0.1073], ["Si", "4c", 0.0334, 0.25, 0.6189]], "relaxed_in": "r²SCAN", "starting_structure": "a measured one from the Crystallography Open Database"}, "values": {"mean_charges_e": {"Np": 1.08, "Si": -1.08}, "mean_basin_volumes_Å3": {"Np": 23.7, "Si": 21.5}}, "ground_state": {"method": "r²SCAN", "program": "our DFT code", "energy_above_hull_meV_per_atom": 0, "magnetic_order": "ferromagnetic", "kind_of_order_is_decided_in_this_method": false}, "notes_on_the_results": {"notes": ["The remaining notes are on the crystal's structure and ground state.", "Its volume ends 7% larger than in the measured structure from which it began, which is beyond the usual error.", "The magnetic order is undecided, since an order that lay near or below parallel spins in rougher runs has no final run on this structure."]}, "run_times": {"this_property": ["Our DFT code, r²SCAN single point with Bader charges (16 atoms, 240 k-points, spin-polarised): 4.9 min on 16 vCPUs (AMD EPYC)."]}}